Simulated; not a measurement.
{"formula": "Co3SnTe5", "space_group": "P2/m", "property": "Mössbauer parameters", "of": {"nucleus": "119Sn"}, "method": {"name": "r²SCAN", "program": "dft", "known_error": "In our tests its isomer shifts missed 27 measured ones by 0.12 mm/s on average, and its splittings were typically a quarter off, and too large for tin(II)."}, "notes": ["The parameters are for atoms at rest. Velocities are for the γ ray of 23.87 keV. The splitting has the sign of eQVzz, for the excited level's tabulated quadrupole moment Q of −132 mb (Stone, IAEA, INDC(NDS)-0833, 2021).", "The hyperfine field rests on the calculated magnetic order, leaves out its orbital and dipolar parts, and isn't given as a value. At Sb in Pd₂MnSb it was 15% too large (Phys. Rev. C 13, OSTI 7362589).", "The isomer shift is against CaSnO₃ or SnO₂, from the density at the nucleus by a straight line that is fitted to the measured shifts of 27 sites. How well it ranks similar crystals hasn't been tested.", "Spin–orbit coupling is left out, which can move the gradients at and beside Sn and Te. In our tests it moved some heavy elements' by next to nothing, and Bi's in Bi₂Se₃ by over half.", "The gradients are those of the magnetic state, whose order, uneven filling of the orbitals or slight distortion can give a site a gradient or an asymmetry that the structure's symmetry forbids.", "The remaining notes are on the crystal's structure and ground state.", "r²SCAN can give a metal moments that are too large, or that the real one lacks, and can choose the wrong order.", "r²SCAN puts the magnetic metals Cr, Fe and Co too low in energy beside many of their compounds, so this crystal's energy above the hull may be too high."], "values": {"sites": {"Sn": {"isomer_shift_mm_per_s": 2.31, "quadrupole_splitting_mm_per_s": -1.53, "Vzz_1e21_V_per_m2": 17.2, "asymmetry": 0.65, "Vzz_axis": "towards a neighbouring Te", "contact_hyperfine_field_T": null}}}, "structure": {"cell": {"a": 6.268, "b": 3.879, "c": 15.941, "beta": 90.81}, "sites": [["Co", "1a", 0, 0, 0], ["Co", "1h", 0.5, 0.5, 0.5], ["Co", "2m", 0.0084, 0, 0.6648], ["Co", "2n", 0.4953, 0.5, 0.838], ["Sn", "2m", 0.3555, 0, 0.2575], ["Te", "2m", 0.3639, 0, 0.9257], ["Te", "2m", 0.3703, 0, 0.5938], ["Te", "2n", 0.1365, 0.5, 0.424], ["Te", "2n", 0.1421, 0.5, 0.0962], ["Te", "2n", 0.1454, 0.5, 0.7578]], "relaxed_in": "r²SCAN", "starting_structure": "a guess, made by putting other elements into another crystal's structure, and relaxing or resizing it with learned potentials"}, "ground_state": {"method": "r²SCAN", "program": "dft", "energy_above_hull_meV_per_atom": 22, "magnetic_order": "ferromagnetic"}, "notes_on_the_results": {"notes": ["At Sn the calculation gives a contact hyperfine field of +0.9 T, counted as positive along the crystal's net spin moment.", "By Löwdin's projections, Sn's valence shell holds 1.66 s and 2.55 p electrons, of which the p orbital along the axis of Vzz holds 0.71 electrons, and the two across it 0.92 each on average. These counts move charge from anions to cations, so they compare only between sites with like neighbours, and to about 0.03 electron. In our tests such counts followed large changes of a gradient, but not always those of about 10%. In a few test crystals an s electron was worth about +3.6 mm/s of shift, and a p electron −0.4."]}, "run_times": {"this_property": ["r²SCAN single point with electric field gradients, 2 runs (18 atoms, spin-polarised): 93 s (224 k-points) and 2.7 min (448 k-points) on 16 vCPUs (AMD EPYC).", "r²SCAN single point (18 atoms, 264 k-points, spin-polarised): 2.1 min on 16 vCPUs (AMD EPYC).", "Together these used 1.7 vCPU-hours."]}}